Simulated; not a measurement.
{"formula": "Pd8Ga2Te", "space_group": "Immm", "property": "Bader charges", "method": {"name": "r²SCAN, with Bader's analysis of the density", "program": "our DFT code", "known_error": "In our tests on over 100 crystals, our DFT code's and VASP's mean charges of an element differed by 0.01 e in the median, and by about 0.3 e at most, in perchlorates, where our DFT code's match a calculation with all the electrons."}, "notes": ["Sites are numbered by element in the order of the structure's list, and are given only where an element's atoms differ by 0.05 e or more.", "A Bader charge is not an oxidation state: in a salt it's usually smaller, and in an alloy it also counts how the atoms share the space.", "Our own script averages the atoms' charges, and gives any maximum of the density on a bond between two like atoms of a non-metal or metalloid to those atoms.", "Electrons between the atoms, as in an electride, count as an atom's unless the density has a maximum there.", "The values leave out spin–orbit coupling."], "values": {"mean_charges_e": {"Pd": -0.21, "Ga": 0.66, "Te": 0.34}, "charges_of_unlike_sites_e": {"Pd1": -0.18, "Pd2": -0.18, "Pd3": -0.23}, "mean_basin_volumes_Å3": {"Pd": 16.4, "Ga": 11.7, "Te": 18.4}}, "structure": {"cell": {"a": 4.057, "b": 7.077, "c": 12.055}, "sites": [["Pd", "4g", 0, 0.3074, 0], ["Pd", "4i", 0, 0, 0.1541], ["Pd", "8l", 0, 0.2237, 0.337], ["Ga", "4j", 0.5, 0, 0.3175], ["Te", "2b", 0, 0.5, 0.5]], "relaxed_in": "r²SCAN", "starting_structure": "a calculated one from the Alexandria database"}, "ground_state": {"method": "r²SCAN", "program": "our DFT code", "energy_above_hull_meV_per_atom": 50, "magnetic_order": "none"}, "notes_on_the_results": {"notes": ["The remaining notes are on the crystal's structure and ground state.", "Another structure of this formula, one from Alexandria in space group C2/m, lies 33 meV per atom below the crystal."]}, "run_times": {"this_property": ["Our DFT code, r²SCAN single point with Bader charges (11 atoms, 480 k-points): 85 s on 4 vCPUs (Intel Xeon)."]}}